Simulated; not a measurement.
{"material": "amorphous SiO₂/largely crystalline HfO₂ with an oxide layer of 75% Po and 25% La", "family": "dipole layers between amorphous silica and largely crystalline hafnia", "design": {"dopant": "La", "codopant": "Po", "share": 75}, "added_cations_1e14_per_cm2": {"La": 1.81, "Po": 5.44}, "method": "Learned potentials made this structure. NEP89 quenched the two films, and PET-MAD relaxed them, and then, with every mass set to 25 u, melted the middle of the stack at 5000 K, held it at 3200 K for 4.5 ps, cooled it to 1400 K in 9 ps and then to 100 K, and relaxed it. r²SCAN at 500 eV (PAW, Γ point, dipole correction) then relaxed it for up to 12 steps, towards 0.12 eV/Å. Atoms tagged 0 stayed where the potentials put them, and those tagged 2 moved as one body. The undoped stacks' and crystalline oxides' values were calculated beforehand in the DFT code, with the same PAW files. A threshold shift is the vacuum step of a blank, which is the same stack with a layer of HfO₂, less this stack's.", "check_against_measurements": "This method missed its check: for six elements, differences between mean shifts were 0.32 V off, where 0.25 was allowed and predicting no change gives 0.44. That supports a large change's direction, and not its size. The other quantities are unchecked. No measured shift was compared for Po.", "limits": "There is no silicon channel, gate metal or fixed charge, and the layer was put at the interface by hand. The potentials have no explicit long-range electrostatics. PET-MAD's energies favour large dipoles more than r²SCAN's do, so it probably exaggerates differences between layers. The slab's free faces can set its gap. The melt's height is fixed by an assumed volume for each oxide, which the added thickness mostly repeats.", "note": "This is one small glass. Its step scatters from glass to glass by 0.6 to 1.2 V, depending on the layer, so only the mean of many is a prediction. A state's shares are as the DFT code divides it among the atoms, and another division would give other shares.", "zero_of_the_shifts": "The blank only adds HfO₂ to HfO₂, which should shift nothing, yet its vacuum step lies 0.26 ± 0.05 V from that of the stack with no layer, for an unknown cause. So the zero of these shifts is unsure by about that much, and those from the blank were mostly more negative than the measured ones.", "threshold_shift_of_all_cells_V": {"mean": -0.697, "standard_error": 0.066, "cells": 127, "mean_from_the_stack_with_no_layer": -0.438}, "r2SCAN": {"vacuum_step_hafnia_less_silica_eV": -1.843, "slab_gap_eV": 3.636, "highest_filled_state_shares": {"O": 0.94, "Si": 0.02, "Hf": 0.01, "Po": 0.02, "La": 0.01}, "lowest_empty_state_shares": {"O": 0.47, "Si": 0.01, "Hf": 0.12, "Po": 0.4, "La": 0.01}, "threshold_shift_V": 1.296, "largest_force_left_eV_per_angstrom": 0.145, "dopants": {"La": {"effective_coordination_number": 5.73, "oxygen_bond_angstrom": 2.454, "share_of_its_oxygens_on_Si": 0.45, "share_of_its_oxygens_on_Hf": 0.18}, "Po": {"effective_coordination_number": 3.72, "oxygen_bond_angstrom": 2.078, "share_of_its_oxygens_on_Si": 0.3, "share_of_its_oxygens_on_Hf": 0.45}}, "Si_O_Si_bridges": 41, "oxygens_on_one_Si": 15, "O_O_bonds": 0}, "structure_from_the_learned_potentials": {"cell_angstrom": [10.5, 10.5, 30.0], "elements": "O O Si Si O O O O O Si O O O Si Si Si O O Si O Si O O Si O Si O Si O O O O O O O Si Si O Si O Si Si Si O O O Si Si O Si O O O O Si O O Si O O O O O O Si O O O O O Si O Hf O O O O Hf Hf Hf O O O O O Hf O Hf O Hf O O O O Hf Hf O O Hf O O O Hf Hf Hf O O O O Hf O O Hf O O Hf Hf O O O O O O O O Hf O Hf O O O O Hf O O O Hf Hf O Hf O O Hf O Po O O O O Po O O Po O O La O O Po Po O Po La O O O O", "tags": "01011100010100111110101100111011011000000010000101000001101110110101001122121222111121212111222212121112122211222112112212211112111212212221121211111111111111111111111", "positions_angstrom": [[4.548, 9.423, 6.44], [9.824, 3.505, 9.496], [1.286, 8.733, 9.049], [0.549, 2.522, 9.923], [2.903, 5.698, 11.067], [4.627, 3.896, 10.125], [8.358, 1.677, 8.61], [8.595, 7.397, 7.904], [8.01, 4.345, 7.715], [4.345, 5.519, 10.287], [7.079, 8.586, 5.95], [0.16, 1.392, 11.01], [4.397, 6.359, 8.827], [4.321, 5.8, 7.33], [6.463, 7.22, 11.958], [3.494, 0.813, 12.62], [9.076, 8.745, 10.147], [0.178, 5.67, 11.751], [9.033, 5.673, 11.601], [0.946, 1.65, 8.592], [9.354, 7.397, 9.332], [2.76, 8.645, 8.362], [5.962, 1.493, 9.852], [8.304, 3.839, 13.706], [8.089, 6.135, 5.724], [7.242, 4.876, 6.371], [7.504, 10.106, 13.439], [4.503, 2.286, 9.91], [3.809, 1.499, 11.164], [6.336, 0.711, 5.468], [5.591, 6.119, 11.135], [5.565, 7.559, 13.269], [6.229, 2.314, 7.508], [5.219, 8.966, 15.455], [4.644, 7.922, 18.899], [0.662, 1.818, 6.981], [0.393, 9.435, 6.374], [3.767, 2.085, 8.442], [6.037, 2.273, 5.91], [2.039, 2.406, 6.406], [8.977, 3.139, 8.179], [6.831, 1.205, 8.508], [0.727, 10.451, 11.562], [0.237, 0.528, 6.075], [6.647, 10.227, 7.887], [4.456, 2.57, 5.769], [3.451, 2.866, 7.025], [5.523, 5.421, 20.675], [1.895, 8.942, 5.932], [1.616, 4.825, 11.673], [9.952, 2.892, 6.896], [6.951, 3.549, 5.398], [3.434, 4.455, 7.307], [9.718, 8.455, 5.781], [8.378, 7.651, 6.316], [8.463, 4.241, 12.131], [1.584, 3.562, 10.588], [3.227, 8.516, 6.788], [9.988, 9.813, 12.351], [8.796, 6.052, 10.046], [3.489, 1.837, 13.853], [3.613, 6.975, 6.46], [1.832, 4.243, 13.15], [6.838, 3.371, 14.211], [6.135, 9.835, 6.39], [7.974, 6.71, 12.363], [0.512, 7.299, 9.226], [4.18, 0.114, 17.924], [0.296, 9.447, 7.987], [5.799, 5.492, 6.764], [4.607, 8.653, 13.932], [1.44, 9.566, 10.415], [1.427, 0.119, 23.072], [5.262, 8.873, 22.593], [9.32, 10.429, 20.386], [0.058, 0.122, 24.545], [1.886, 8.748, 19.379], [9.264, 1.868, 24.172], [1.426, 7.119, 23.071], [9.264, 8.867, 24.175], [0.773, 3.628, 20.875], [8.991, 5.215, 19.07], [4.41, 10.002, 13.015], [0.887, 4.418, 16.059], [5.307, 7.122, 24.551], [5.317, 7.489, 16.879], [8.119, 0.118, 24.6], [5.066, 1.817, 20.422], [2.539, 1.869, 22.788], [0.025, 5.482, 20.414], [8.699, 2.343, 19.668], [2.544, 2.205, 16.369], [0.059, 7.122, 24.545], [8.118, 3.619, 24.599], [4.011, 8.867, 24.176], [6.675, 7.119, 23.077], [4.884, 6.079, 15.606], [0.011, 5.374, 22.588], [10.442, 9.47, 16.719], [7.787, 1.869, 22.789], [1.682, 10.119, 17.202], [9.256, 7.158, 20.775], [7.907, 7.113, 19.169], [1.426, 3.619, 23.071], [7.833, 0.417, 19.139], [8.118, 7.118, 24.602], [5.307, 0.121, 24.549], [7.788, 5.37, 22.788], [1.348, 7.0, 20.956], [7.487, 3.706, 18.594], [7.789, 8.868, 22.789], [5.307, 3.621, 24.551], [4.011, 5.368, 24.177], [3.984, 5.695, 20.266], [10.223, 0.267, 15.279], [4.012, 1.868, 24.178], [2.768, 6.93, 19.207], [0.544, 7.636, 15.843], [0.012, 8.873, 22.588], [5.261, 5.374, 22.594], [9.704, 8.302, 18.533], [0.058, 3.62, 24.543], [2.866, 3.62, 24.599], [8.603, 0.043, 17.374], [6.5, 5.427, 19.288], [10.442, 1.75, 20.476], [7.052, 8.997, 19.299], [6.676, 0.118, 23.077], [6.48, 0.265, 20.948], [1.291, 5.623, 18.8], [5.954, 3.755, 20.94], [2.867, 0.118, 24.6], [5.408, 8.976, 20.454], [0.011, 1.874, 22.586], [2.54, 8.869, 22.785], [1.26, 0.138, 20.965], [9.263, 5.369, 24.173], [6.675, 3.619, 23.077], [5.26, 1.874, 22.593], [2.463, 0.184, 19.073], [7.211, 7.131, 17.268], [2.866, 7.118, 24.598], [0.044, 8.754, 20.376], [2.539, 5.369, 22.786], [5.088, 3.848, 15.567], [6.602, 8.601, 11.135], [3.379, 2.29, 19.45], [8.898, 3.433, 17.068], [6.436, 4.088, 16.954], [8.054, 10.048, 11.5], [6.273, 7.01, 20.995], [3.083, 7.284, 17.133], [2.183, 3.454, 18.029], [3.762, 4.448, 17.327], [4.033, 10.461, 20.486], [1.076, 2.369, 14.349], [5.451, 1.659, 15.97], [8.883, 5.122, 14.56], [9.569, 5.246, 16.474], [2.279, 6.623, 15.385], [1.9, 0.36, 12.619], [3.762, 0.508, 16.008], [7.938, 0.987, 15.18], [6.362, 1.923, 18.886], [3.069, 8.139, 14.207], [9.267, 2.563, 13.965], [0.934, 1.522, 18.803]]}, "structure_after_r2SCAN": {"cell_angstrom": [10.5, 10.5, 30.0], "elements": "O O Si Si O O O O O Si O O O Si Si Si O O Si O Si O O Si O Si O Si O O O O O O O Si Si O Si O Si Si Si O O O Si Si O Si O O O O Si O O Si O O O O O O Si O O O O O Si O Hf O O O O Hf Hf Hf O O O O O Hf O Hf O Hf O O O O Hf Hf O O Hf O O O Hf Hf Hf O O O O Hf O O Hf O O Hf Hf O O O O O O O O Hf O Hf O O O O Hf O O O Hf Hf O Hf O O Hf O Po O O O O Po O O Po O O La O O Po Po O Po La O O O O", "tags": "01011100010100111110101100111011011000000010000101000001101110110101001122121222111121212111222212121112122211222112112212211112111212212221121211111111111111111111111", "positions_angstrom": [[4.548, 9.423, 6.44], [9.831, 3.495, 9.497], [1.286, 8.733, 9.049], [0.563, 2.525, 9.922], [2.98, 5.694, 11.062], [4.674, 3.889, 10.107], [8.358, 1.677, 8.61], [8.595, 7.397, 7.904], [8.01, 4.345, 7.715], [4.405, 5.51, 10.265], [7.079, 8.586, 5.95], [0.196, 1.387, 11.015], [4.397, 6.359, 8.827], [4.321, 5.8, 7.33], [6.558, 7.2, 11.878], [3.563, 0.786, 12.566], [9.113, 8.756, 10.123], [0.271, 5.712, 11.721], [9.132, 5.68, 11.56], [0.946, 1.65, 8.592], [9.368, 7.402, 9.313], [2.76, 8.645, 8.362], [5.979, 1.491, 9.857], [8.526, 3.81, 13.635], [8.089, 6.135, 5.724], [7.242, 4.876, 6.371], [7.56, 10.101, 13.398], [4.523, 2.285, 9.886], [3.816, 1.488, 11.121], [6.336, 0.711, 5.468], [5.689, 6.087, 11.071], [5.65, 7.52, 13.183], [6.229, 2.314, 7.508], [5.377, 8.918, 15.362], [4.943, 7.838, 18.789], [0.662, 1.818, 6.981], [0.393, 9.435, 6.374], [3.767, 2.085, 8.442], [6.037, 2.273, 5.91], [2.039, 2.406, 6.406], [8.977, 3.139, 8.179], [6.831, 1.205, 8.508], [0.77, 10.45, 11.565], [0.237, 0.528, 6.075], [6.647, 10.227, 7.887], [4.456, 2.57, 5.769], [3.451, 2.866, 7.025], [5.805, 5.354, 20.572], [1.895, 8.942, 5.932], [1.686, 4.835, 11.651], [9.952, 2.892, 6.896], [6.951, 3.549, 5.398], [3.434, 4.455, 7.307], [9.718, 8.455, 5.781], [8.378, 7.651, 6.316], [8.613, 4.228, 12.067], [1.608, 3.564, 10.583], [3.227, 8.516, 6.788], [10.034, 9.793, 12.342], [8.84, 6.043, 10.017], [3.626, 1.807, 13.797], [3.613, 6.975, 6.46], [1.922, 4.28, 13.136], [7.058, 3.371, 14.133], [6.135, 9.835, 6.39], [8.062, 6.703, 12.325], [0.512, 7.299, 9.226], [4.441, 0.012, 17.795], [0.296, 9.447, 7.987], [5.799, 5.492, 6.764], [4.728, 8.63, 13.846], [1.468, 9.566, 10.412], [1.707, 0.059, 22.968], [5.542, 8.813, 22.489], [9.632, 10.37, 20.271], [0.339, 0.063, 24.441], [2.245, 8.685, 19.337], [9.544, 1.809, 24.068], [1.706, 7.059, 22.967], [9.544, 8.807, 24.071], [1.078, 3.578, 20.77], [9.283, 5.162, 18.954], [4.5, 9.985, 12.947], [1.161, 4.427, 16.013], [5.587, 7.062, 24.447], [5.574, 7.418, 16.763], [8.399, 0.059, 24.497], [5.364, 1.752, 20.329], [2.819, 1.809, 22.684], [0.315, 5.424, 20.307], [8.993, 2.283, 19.591], [2.815, 2.125, 16.351], [0.34, 7.062, 24.442], [8.399, 3.56, 24.495], [4.292, 8.808, 24.072], [6.956, 7.059, 22.973], [5.243, 6.0, 15.478], [0.292, 5.315, 22.484], [10.652, 9.41, 16.61], [8.067, 1.809, 22.685], [1.867, 10.014, 17.172], [9.544, 7.107, 20.661], [8.168, 7.044, 19.088], [1.707, 3.559, 22.968], [8.125, 0.35, 19.064], [8.398, 7.058, 24.498], [5.588, 0.061, 24.446], [8.068, 5.31, 22.684], [1.635, 6.926, 20.852], [7.787, 3.629, 18.511], [8.07, 8.808, 22.685], [5.588, 3.561, 24.447], [4.291, 5.308, 24.073], [4.266, 5.617, 20.151], [10.475, 0.264, 15.213], [4.292, 1.808, 24.074], [3.055, 6.864, 19.09], [0.744, 7.556, 15.728], [0.292, 8.813, 22.485], [5.541, 5.314, 22.49], [10.022, 8.245, 18.434], [0.339, 3.56, 24.44], [3.146, 3.56, 24.495], [8.826, -0.036, 17.272], [6.791, 5.355, 19.188], [10.742, 1.699, 20.376], [7.348, 8.933, 19.234], [6.956, 0.058, 22.974], [6.773, 0.204, 20.848], [1.572, 5.553, 18.694], [6.254, 3.698, 20.84], [3.147, 0.059, 24.496], [5.685, 8.917, 20.346], [0.292, 1.814, 22.482], [2.82, 8.809, 22.681], [1.556, 0.09, 20.851], [9.543, 5.309, 24.07], [6.955, 3.56, 22.973], [5.54, 1.814, 22.489], [2.75, 0.131, 18.955], [7.472, 7.12, 17.185], [3.146, 7.059, 24.494], [0.355, 8.697, 20.265], [2.819, 5.309, 22.683], [5.376, 3.848, 15.514], [6.676, 8.599, 11.083], [3.699, 2.248, 19.352], [9.239, 3.348, 17.008], [6.791, 4.022, 16.844], [8.129, 10.023, 11.476], [6.553, 6.938, 20.886], [3.335, 7.166, 17.006], [2.501, 3.406, 17.978], [4.088, 4.381, 17.252], [4.336, 10.412, 20.367], [1.275, 2.355, 14.37], [5.73, 1.572, 15.824], [9.155, 5.063, 14.5], [9.821, 5.173, 16.404], [2.442, 6.571, 15.269], [1.969, 0.341, 12.607], [4.051, 0.47, 15.891], [8.161, 0.963, 15.104], [6.654, 1.853, 18.782], [3.203, 8.118, 14.161], [9.473, 2.52, 13.869], [1.249, 1.531, 18.71]]}, "run_times": ["melt and quench of 2 cells with the learned potential PET-MAD, 64 runs (167 atoms): 2,121 to 5,614 s each on 4 vCPUs (AMD EPYC, Intel Xeon).", "r²SCAN relaxation, 128 runs (167 atoms): 525 to 2,650 s each on 16 vCPUs (AMD EPYC, Intel Xeon).", "HSE06 single point, 4 runs (167 atoms): 605 to 1,013 s each on 16 vCPUs (AMD EPYC)."]}